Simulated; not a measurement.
{"formula": "Pd2OCl2", "space_group": "I4_1/amd", "property": "surface energy and band edges", "of": {"face": "(0 0 1)", "termination": "half a plane of Pd, with Cl at 0.76 Å beneath it as cut"}, "method": {"name": "r²SCAN on a slab, with HSE06 for the band edges that are marked so", "program": "dft", "known_error": "In our tests on ten faces, ionisation energies were on average 0.4 eV off in HSE06 and 0.8 in r²SCAN, and up to 1.1 and 1.7 too low (MgO), and seven faces' affinities 0.3 and 0.4 eV off on average, and up to 0.9 and 1.2; the surface energy is untested."}, "notes": ["The band edges are the crystal's own, and leave out the face's states in the gap.", "The cut leaves half of one plane on each side, and a face that ends in a whole plane can have very different values.", "The cut breaks 4.9 Pd–Cl (2.34 Å) and 4.9 Pd–O (2.01 Å) bonds per nm², for the two new faces together.", "The slab is bare and stoichiometric. A learned potential (PET-OMat) chose its cut and starting positions, from which r²SCAN relaxed it, with its middle held. A reconstruction may have been missed."], "caution": "Some of these results are doubtful; see the notes after them.", "values": {"surface_energy_J_per_m2": 0.89, "ionisation_energy_eV": 7.11, "electron_affinity_eV": 6.07, "ionisation_energy_hse06_eV": 8.07, "electron_affinity_hse06_eV": 5.58, "gap_at_face_eV": 0.36, "filled_surface_states_above_valence_top_eV": 0.3, "empty_surface_states_below_conduction_bottom_eV": 0.38, "tensile_surface_stress_averaged_over_directions_N_per_m": -0.3, "outer_atoms_move_out_from_slab_middle_A": {"Pd": -1.15}}, "structure": {"origin_choice": 2, "cell": {"a": 6.368, "c": 9.879}, "sites": [["Pd", "8c", 0, 0, 0], ["O", "4a", 0, 0.75, 0.125], ["Cl", "8e", 0, 0.25, 0.1735]], "relaxed_in": "r²SCAN", "starting_structure": "a calculated one from the Materials Project", "slab": {"atoms": 50, "thickness_A": 24.7, "surface_cell": {"a": 6.37, "b": 6.37, "gamma": 90.0}}}, "ground_state": {"method": "r²SCAN", "program": "dft", "energy_above_hull_meV_per_atom": 26, "magnetic_order": "none"}, "notes_on_the_results": {"notes": ["Relaxing moves Cl atoms by up to 1.6 Å, so the values are of a face that has rearranged, and may no longer end as it was cut.", "Another cut of this face, which the learned potential puts about as low or lower, wasn't calculated to the end or failed a check.", "The remaining notes are on the crystal's structure and ground state.", "In our tests on compounds of Rh, Ir, Pd, Pt or Au with oxygen or a halogen, so narrow a gap in r²SCAN was typically 45 to 65% narrower than HSE06's, which may itself be too wide."]}, "run_times": {"this_property": ["The learned potential PET-OMat, first guess at the structure, which DFT may not use (10 atoms): 8 s on 4 vCPUs (Intel Xeon).", "The learned potential PET-OMat, screening and relaxations of candidate slabs, 4 runs (at most 128 atoms): from 81 s (1 face) to 9.2 min (12 faces) on 16 vCPUs, summing to 15 min.", "r²SCAN relaxation in a fixed cell, 8 runs (cell with vacuum): from 22 s (30 atoms, 9 k-points, 5 steps) to 2.3 min (80 atoms, 8 k-points, 6 steps) on 16 vCPUs (Intel Xeon), summing to 9.3 min.", "r²SCAN single point, 14 runs: from 17 s (60 atoms, 6 k-points, cell with vacuum) to 1.8 min (60 atoms, 20 k-points, cell with vacuum) on 16 vCPUs, summing to 12 min.", "r²SCAN single point, 8 runs: from 14 s (10 atoms, 80 k-points) to 83 s (40 atoms, 6 k-points, cell with vacuum) on 4 vCPUs (Intel Xeon), summing to 5.0 min.", "r²SCAN single point with band energies, 4 runs (cell with vacuum): from 78 s (40 atoms, 25 k-points, bands at 13 k-points) to 3.5 min (80 atoms, 15 k-points, bands at 17 k-points) on 16 vCPUs (Intel Xeon), summing to 7.9 min.", "r²SCAN single point with band energies (10 atoms, 75 k-points, bands at 1 k-point): 10 s on 4 vCPUs (Intel Xeon).", "HSE06 single point with band energies (10 atoms, 75 k-points, bands at 4 k-points): 30 s on 16 vCPUs (Intel Xeon).", "HSE06 single point, 4 runs (cell with vacuum): from 73 s (30 atoms, 9 k-points) to 6.2 min (60 atoms, 6 k-points) on 16 vCPUs (Intel Xeon), summing to 11 min.", "Together these used 15 vCPU-hours.", "These runs were for 5 cuts of its faces together."]}}